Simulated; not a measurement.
{"formula": "MgRhSi3", "space_group": "Imm2", "property": "electric field gradients and quadrupole couplings", "method": {"name": "r²SCAN", "program": "dft", "known_error": "In our tests on 74 crystals, 83 quadrupole couplings of various elements lay typically 10% from the measured ones, and within 25% four times in five, though small ones can be far off."}, "notes": ["The gradients are for atoms at rest. Vzz is the tensor's principal value of largest size. A coupling is the size of eQVzz/h, for the isotope's tabulated quadrupole moment Q (Stone, IAEA, INDC(NDS)-0833, 2021). A site's number counts its element's sites in the structure's order."], "caution": "Some of these results are doubtful; see the notes after them.", "values": {"sites": {"Mg": {"Vzz_1e21_V_per_m2": 1.62, "asymmetry": 0.41, "Vzz_axis": "along c", "isotope": "25Mg", "quadrupole_coupling_size_MHz": 7.79, "highest_NQR_line_MHz": 2.27}, "Rh": {"Vzz_1e21_V_per_m2": -8.49, "asymmetry": 0.69}, "Si1": {"Vzz_1e21_V_per_m2": -3.58, "asymmetry": 0.18}, "Si2": {"Vzz_1e21_V_per_m2": -2.1, "asymmetry": 0.82}, "Si3": {"Vzz_1e21_V_per_m2": 4.59, "asymmetry": 0.87}}}, "structure": {"cell": {"a": 3.596, "b": 4.042, "c": 10.801}, "sites": [["Mg", "2a", 0, 0, 0], ["Rh", "2a", 0, 0, 0.4061], ["Si", "2a", 0, 0, 0.627], ["Si", "2b", 0, 0.5, 0.2824], ["Si", "2b", 0, 0.5, 0.7638]], "relaxed_in": "r²SCAN", "starting_structure": "a calculated one from the Alexandria database"}, "ground_state": {"method": "r²SCAN", "program": "dft", "energy_above_hull_meV_per_atom": 120, "magnetic_order": "none"}, "notes_on_the_results": {"notes": ["At Rh, Si1, Si2 and Si3, a coarser mesh of k-points may change the gradient by up to a quarter, or by 0.04 × 10²¹ V/m² where it is small.", "Where the asymmetry is near 1, Vzz's sign and axis say little."]}, "run_times": {"this_property": ["r²SCAN single point with electric field gradients (5 atoms, 5,184 k-points): 15 s on 16 vCPUs (Intel Xeon).", "r²SCAN single point with electric field gradients (5 atoms, 2,560 k-points): 42 s on 4 vCPUs (Intel Xeon).", "Together these used 6.8 vCPU-minutes."]}}